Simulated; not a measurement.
{"formula": "SrSiF", "space_group": "R-3m", "property": "refractive index and optical absorption", "method": {"name": "r²SCAN by independent particles, moved to HSE06's gap, without excitons, local fields, phonons or spin–orbit coupling", "program": "dft", "known_error": "In our tests on 54 crystals with direct gaps over 1.2 eV, it missed the refractive index measured below the gap by 3% on average, while Abbe numbers were about a quarter too high, and absorption near the edge was often only half the measured."}, "notes": ["Coordinates of k are in the reciprocal axes of the conventional cell."], "structure": {"cell": {"a": 3.997, "c": 26.11}, "sites": [["Sr", "6c", 0, 0, 0.1009], ["Si", "6c", 0, 0, 0.3498], ["F", "6c", 0, 0, 0.1975]], "relaxed_in": "r²SCAN", "starting_structure": "a calculated one from the Alexandria database"}, "values": {"refractive_index_at_long_wavelengths": 2.83, "electronic_permittivity": 8.03, "refractive_index_at_589_nm": 3.4, "refractive_index_at_589_nm_by_polarisation": {"across c": 3.51, "along c": 3.2}, "birefringence_at_long_wavelengths": 0.375, "birefringence_at_589_nm": 0.309, "abbe_number": null, "onset_of_direct_absorption_at_1_per_μm_eV": 1.76, "onset_above_band_gap_eV": 0.92, "onset_of_direct_absorption_at_10_per_μm_eV": 2.02, "direct_absorption_at_589_nm_per_μm": 11, "efficiency_of_an_ideal_solar_cell_0.5_μm_thick_by_direct_absorption_percent": 10.1}, "ground_state": {"method": "r²SCAN", "program": "dft", "energy_above_hull_meV_per_atom": 42, "magnetic_order": "none"}, "notes_on_the_results": {"notes": ["Every transition is moved up by 0.33 eV, which makes the least direct gap 1.73 eV, as in HSE06. The band gap in HSE06 is 0.83 eV, and without phonons nothing is absorbed between the two.", "The transition across r²SCAN's least direct gap, at the zone-boundary point k = (0, 0, 1.5), is forbidden or nearly so: its Kane energy 2|p|²/m is under 0.01 eV. The first transition at that point whose mean Kane energy is 1 eV or more lies 0.49 eV higher.", "The polarisations' onsets lie close together: their spread, from where one reaches 1 per μm to where all do, is 0.06 eV.", "Up to 9 eV, the mean ε₂, smoothed by 0.1 eV, has peaks of 24 at 3.7 eV and 7.1 at 6.2 eV.", "Light of 589 nm lies above the direct gap, so the index there is the real part of a complex one, which we haven't tested and which can change fast with the wavelength. The mean index doesn't rise from 656 nm to 486, where it is 3.52 and 3.32, so it has no Abbe number.", "Sunlight (AM1.5G) offers 52.7 mA/cm² above the band gap of 0.83 eV, of which a film 500 nm thick on a mirror, with no reflection at its front, absorbs 20.9 by direct transitions. With only the radiative loss of a perfect absorber with that gap, a film's efficiency would be 10.1%. With so indirect a gap a real film also absorbs with a phonon's help, as silicon does, and could be far more efficient.", "The onsets share the error of HSE06's gap. In our tests on 27 semiconductors to which it gave under 1 eV, HSE06 missed the measured gap by 0.2 eV on average.", "The remaining notes are on the crystal's structure and ground state.", "At its size, the gap in r²SCAN is typically 20 to 40% too narrow, by our tests, and can be under half the real one."]}, "run_times": {"this_property": ["HSE06 single point with band energies (6 atoms, 121 k-points, bands at 5 k-points): 12 s on 16 vCPUs (AMD EPYC).", "r²SCAN single point with independent-particle optics (6 atoms, 338 k-points, 169-point k-mesh for the optics, 55 bands, k·p interpolation between the k-points): 25 s on 4 vCPUs (AMD EPYC).", "r²SCAN single point with independent-particle optics (6 atoms, 338 k-points, 1 k-point for the optics, 20 empty bands): 7 s on 4 vCPUs (AMD EPYC).", "Together these used 5.3 vCPU-minutes."]}}